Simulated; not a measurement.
{"formula": "ZnMo2O7", "space_group": "P2_1", "property": "surface energy and band edges", "of": {"face": "(1 0 1)", "termination": "O, with O at 0.29 Å and Mo at 1.69 Å beneath it as cut"}, "method": {"name": "r²SCAN on a slab, with HSE06 for the band edges that are marked so", "program": "dft", "known_error": "In our tests on ten faces, ionisation energies were on average 0.4 eV off in HSE06 and 0.8 in r²SCAN, and up to 1.1 and 1.7 too low (MgO), and seven faces' affinities 0.3 and 0.4 eV off on average, and up to 0.9 and 1.2; the surface energy is untested."}, "notes": ["The band edges are the crystal's own, and leave out the face's states in the gap.", "The cut isn't flat, but goes round some atoms.", "The cut breaks 5.0 Zn–O (2.00 Å) bonds per nm², for the two new faces together.", "The slab is bare and stoichiometric. A learned potential (PET-OMat) chose its cut and starting positions, from which r²SCAN relaxed it, with its middle held. A reconstruction may have been missed.", "The remaining notes are on the crystal's structure and ground state.", "In a wide-gap oxide of Ti, V, Nb, Ta, Mo or W, the gap in r²SCAN is typically 0 to 15% below the measured edge of absorption, by our tests."], "caution": "Some of these results are doubtful; see the notes after them.", "values": {"surface_energy_J_per_m2": 0.26, "ionisation_energy_eV": 8.99, "electron_affinity_eV": 5.32, "ionisation_energy_hse06_eV": 9.92, "electron_affinity_hse06_eV": 5.06, "gap_at_face_eV": 3.4, "filled_surface_states_above_valence_top_eV": 0.26, "tensile_surface_stress_averaged_over_directions_N_per_m": 0.1, "outer_atoms_move_out_from_slab_middle_A": {"O": -0.13}}, "structure": {"cell": {"a": 5.303, "b": 8.843, "c": 7.757, "beta": 84.76}, "sites": [["Zn", "2a", 0.148, 0, 0.3988], ["Mo", "2a", 0.3249, 0.4749, 0.8893], ["Mo", "2a", 0.3853, 0.6155, 0.3385], ["O", "2a", 0.0248, 0.5058, 0.8195], ["O", "2a", 0.1965, 0.4894, 0.4658], ["O", "2a", 0.2543, 0.7882, 0.409], ["O", "2a", 0.3099, 0.0889, 0.5983], ["O", "2a", 0.4023, 0.2853, 0.8654], ["O", "2a", 0.3266, 0.5333, 0.1191], ["O", "2a", 0.4558, 0.0772, 0.244]], "relaxed_in": "r²SCAN", "starting_structure": "a calculated one from the Alexandria database", "slab": {"atoms": 100, "thickness_A": 22.8, "surface_cell": {"a": 8.84, "b": 8.99, "gamma": 90.0}}}, "ground_state": {"method": "r²SCAN", "program": "dft", "energy_above_hull_meV_per_atom": 52, "magnetic_order": "none"}, "notes_on_the_results": {"notes": ["The surface stress isn't converged with thickness: a thinner slab gives 0.4 N/m.", "The remaining notes are on the crystal's structure and ground state.", "The crystal's relaxation moved far from the starting structure."]}, "run_times": {"this_property": ["The learned potential PET-OMat, first guess at the structure, which DFT may not use (20 atoms): 18 s on 4 vCPUs (AMD EPYC).", "The learned potential PET-OMat, screening and relaxations of candidate slabs, 4 runs (at most 128 atoms): from 3.6 min (1 face) to 13 min (13 faces) on 16 vCPUs, summing to 26 min.", "r²SCAN relaxation in a fixed cell (60 atoms, 4 k-points, cell with vacuum, 12 steps): 60 s on 16 vCPUs (AMD EPYC).", "r²SCAN single point (60 atoms, 9 k-points, cell with vacuum): 26 s on 16 vCPUs (AMD EPYC).", "r²SCAN single point, 4 runs (20 atoms): from 11 s (36 k-points) to 32 s (42 k-points) on 4 vCPUs, summing to 92 s.", "r²SCAN single point, 2 runs (cell with vacuum): 2.4 min (60 atoms, 12 k-points) and 3.9 min (100 atoms, 6 k-points) on 4 vCPUs (Intel Xeon 6975P-C).", "r²SCAN single point, 3 runs (cell with vacuum): from 22 s (60 atoms, 4 k-points) to 73 s (100 atoms, 9 k-points) on 16 vCPUs (Intel Xeon), summing to 2.2 min.", "r²SCAN relaxation in a fixed cell, 2 runs (4 k-points, cell with vacuum): 53 s (60 atoms, 7 steps) and 71 s (100 atoms, 8 steps) on 16 vCPUs (Intel Xeon).", "r²SCAN single point with band energies (100 atoms, 9 k-points, bands at 16 k-points, cell with vacuum): 3.6 min on 16 vCPUs (Intel Xeon).", "r²SCAN single point with band energies, 2 runs (20 atoms, bands at 1 k-point): 8 s (20 k-points) and 9 s (24 k-points) on 4 vCPUs.", "HSE06 single point with band energies (20 atoms, 20 k-points, bands at 4 k-points): 42 s on 16 vCPUs (Intel Xeon).", "HSE06 single point (60 atoms, 4 k-points, cell with vacuum): 3.0 min on 16 vCPUs (Intel Xeon).", "Together these used 11 vCPU-hours.", "These runs were for 4 cuts of its faces together."]}}